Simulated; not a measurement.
{"property": "core-level binding energies and their shifts (XPS)", "surface": "bare Cu(111)", "species": "hexyne (3-hexyne), adsorbed whole. 2 of its C are each bonded to 3 Cu of the surface.", "structure_from": "r²SCAN+rVV10 in our DFT code relaxed it, after a search with a learned potential. It's the lowest structure found in which the adsorbate stays whole, and its reactions, which may lead lower, weren't searched for. In that functional it lies at -1.97 eV from the clean slab and the free adsorbate.", "series": ["Core levels after adsorption of hexyne on the close-packed faces of bare metals, changing the metal", "Core levels after adsorption of hexyne on the metals, nitrides and oxides that meet in selective deposition, changing the surface"], "slab": "The slab was cut from the bulk crystal, with 4 atomic layers. The lowest 2 are held at the bulk's places. Its pattern was then repeated in a wider cell. Here its cell has 108 Cu, 6 C and 10 H in all, on 1.48 nm², which makes 0.67 of the added species per nm².", "definition": "A binding energy is the energy that takes one electron out of that atom's core shell, with the other electrons relaxed and the nuclei held, as in the main line of an X-ray photoelectron spectrum (XPS). It counts from the Fermi level. For a shift from a gas, the clean face's work function is added. A shift is this line less the other, so that a positive one is a higher binding energy. Its initial-state part is the change in the depth of the shell's Kohn–Sham level without a hole, and its final-state part is the rest, which is negative where the hole is better screened. Satellites, multiplets and vibrations are left out.", "method": "Plane-wave PAW DFT in VASP 6.6.1, in r²SCAN, RPBE and PBEsol, all on that one structure, with a cutoff of 450 eV, real-space projectors, Gaussian smearing of 0.15 eV, a shifted 3×3 mesh, and the Coulomb kernel cut off across the vacuum. The PAW files are Cu, C and H. Each energy is the difference of two self-consistent total energies, with and without the hole (ΔSCF). The hole is spherical and has no spin, and the rest of the core is frozen. The runs have no spin. The electron goes to the Fermi level. Our own classical correction, for a charge and its mirror image with the calculated dipole, takes out the repulsion of the hole's periodic images. Charges are Bader's, from critic2, and count the hole's own. They're only a rough guide to a shift, since a hole makes its atom's basin swell, and the border between two atoms of one element moves easily. So a species' gain of Bader electrons overstates what the hole draws from the slab, most of all where its atom is bonded to the surface. A bond here is a distance within about 0.4 Å of the sum of two covalent radii.", "scale": "The calculation gives only differences, so each functional is made to match one measured line of each element, which no shift depends on: C 1s at 290.84 eV in CH4 gas (as given by Wang and Chong, 2025); Cu 2p3/2 at 932.7 eV from the Fermi level in copper (as given by the X-Ray Data Booklet).", "known_errors": "Our lab check was on faces of metals, clean and with atoms or small molecules. r²SCAN missed 19 measured shifts of the substrate's own top atoms by 0.07 eV on average, or 20% of their mean size (RPBE by 0.06 eV and PBEsol by 0.06 eV), and by 0.1 at most, and had the right sign in 15 of the 15 of 0.2 eV or more. It missed 34 binding energies by 0.20 eV on average, or 0.05% (RPBE by 0.26 eV and PBEsol by 0.27 eV), and by 0.7 at most. In a change of those from one species or surface to another it missed by 0.29 eV, or 23% of the changes' mean size. That met our own marks. It had no case like this one, with such a species on this sort of substrate, so these values' errors may be larger. On the molecules by which we chose the PAW files, r²SCAN's shifts differed on average from those of all-electron PySCF, whose whole core relaxes, by 0.05 eV for C (1%; 10 molecules; 0.03 eV in the final-state part alone) and 0.09 eV for Cu (16%; 3 molecules; 0.10 eV in the final-state part alone). In tests on Al, Cu or Ru, a line moved by 0.02 eV on average and 0.07 at most with the holes twice as far apart, at the same coverage (6 holes, in PBEsol); by 0.01 eV on average and 0.02 at most with a finer k-mesh (6 holes, in PBEsol); by 0.04 eV on average and 0.14 at most with a cutoff of 600 eV and exact projectors (6 holes, in r²SCAN). At the top of a tall species the holes' distance moved one by 0.11 eV. No thicker slab of a metal was tested. No shift of a surface species from a free molecule was checked against measurements, and such a one also has the error of the face's vacuum level. The lines are for this coverage, and include the field of the species in the other cells. In three PBEsol tests outside metals, a quarter of the coverage moved a line by 0.14 to 0.37 eV, or 14 to 27% of the species' change to the vacuum level. A line also depends on its structure: bonds 0.02 Å shorter moved one molecule's Hf 4f by 0.22 eV.", "substrate": {"about": "Its own lines are of a hole in a supercell of 64 atoms of the bulk crystal, at the slab's calculated lattice. The scales' crystals have lattices of their own, so even a pure metal's line can differ a little from the one that sets its scale.", "binding_energy_eV": {"Cu 2p3/2": {"r²SCAN": 932.8, "RPBE": 932.81, "PBEsol": 932.81}}, "clean_face's_work_function_eV": {"r²SCAN": 4.85, "RPBE": 4.61, "PBEsol": 4.92}, "work_function_with_the_species_in_r²SCAN_eV": 4.27}, "lines": [{"line": "C 1s", "atom": "C1", "which_is": "C in hexyne, bonded to 2 C, and to 3 Cu of the surface", "atoms_like_it_with_itself": 2, "bond_lengths_ang": {"C": [1.37, 1.52], "surface Cu": [2.06, 2.1, 2.12]}, "height_over_the_clean_face's_outermost_heavy_atom_ang": 1.5, "binding_energy_eV": {"r²SCAN": 283.64, "RPBE": 283.73, "PBEsol": 283.93}, "shifts": [{"from": "free hexyne's C bonded to 2 C", "eV": {"r²SCAN": -1.31, "RPBE": -1.36, "PBEsol": -1.08}, "initial-state_part_in_r²SCAN_eV": 2.29, "final-state_part_in_r²SCAN_eV": -3.6}], "in_r²SCAN": {"bader_charge_without_and_with_the_hole_e": [-0.39, -1.23], "species'_gain_of_bader_electrons_with_the_hole": 0.95, "correction_for_the_hole's_images_already_included_eV": 0.0}}, {"line": "C 1s", "atom": "C2", "which_is": "C in hexyne, bonded to 2 H and 2 C", "atoms_like_it_with_itself": 2, "bond_lengths_ang": {"H": [1.09, 1.1], "C": [1.52, 1.53]}, "height_over_the_clean_face's_outermost_heavy_atom_ang": 2.8, "binding_energy_eV": {"r²SCAN": 284.61, "RPBE": 284.66, "PBEsol": 284.64}, "shifts": [{"from": "free hexyne's C bonded to 2 H and 2 C", "eV": {"r²SCAN": -1.82, "RPBE": -1.92, "PBEsol": -1.72}, "initial-state_part_in_r²SCAN_eV": 0.63, "final-state_part_in_r²SCAN_eV": -2.45}], "in_r²SCAN": {"bader_charge_without_and_with_the_hole_e": [0.04, -1.06], "species'_gain_of_bader_electrons_with_the_hole": 0.58, "correction_for_the_hole's_images_already_included_eV": -0.04}}, {"line": "C 1s", "atom": "C3", "which_is": "C in hexyne, bonded to 3 H and C", "atoms_like_it_with_itself": 2, "bond_lengths_ang": {"H": [1.09, 1.09, 1.1], "C": [1.53]}, "height_over_the_clean_face's_outermost_heavy_atom_ang": 3.3, "binding_energy_eV": {"r²SCAN": 284.52, "RPBE": 284.58, "PBEsol": 284.48}, "shifts": [{"from": "free hexyne's C bonded to 3 H and C", "eV": {"r²SCAN": -1.21, "RPBE": -1.36, "PBEsol": -1.21}, "initial-state_part_in_r²SCAN_eV": 0.83, "final-state_part_in_r²SCAN_eV": -2.04}], "in_r²SCAN": {"bader_charge_without_and_with_the_hole_e": [-0.03, -1.1], "species'_gain_of_bader_electrons_with_the_hole": 0.45, "correction_for_the_hole's_images_already_included_eV": -0.07}}, {"line": "Cu 2p3/2", "atom": "Cu4", "which_is": "surface Cu bonded to 9 Cu, and to 2 C of the species", "atoms_like_it_with_itself": 2, "bond_lengths_ang": {"Cu": "2.46 to 2.78", "species C": [2.09, 2.12]}, "height_over_the_clean_face's_outermost_heavy_atom_ang": 0.1, "binding_energy_eV": {"r²SCAN": 932.81, "RPBE": 932.83, "PBEsol": 932.85}, "shifts": [{"from": "the substrate's own line", "eV": {"r²SCAN": 0.01, "RPBE": 0.02, "PBEsol": 0.04}, "initial-state_part_in_r²SCAN_eV": 0.14, "final-state_part_in_r²SCAN_eV": -0.13}], "in_r²SCAN": {"bader_charge_without_and_with_the_hole_e": [0.19, 0.67], "correction_for_the_hole's_images_already_included_eV": 0.0}}, {"line": "Cu 2p3/2", "atom": "Cu5", "which_is": "surface Cu bonded to 9 Cu, and to C of the species", "atoms_like_it_with_itself": 2, "bond_lengths_ang": {"Cu": "2.52 to 2.56", "species C": [2.06]}, "height_over_the_clean_face's_outermost_heavy_atom_ang": 0.0, "binding_energy_eV": {"r²SCAN": 932.71, "RPBE": 932.73, "PBEsol": 932.74}, "shifts": [{"from": "the substrate's own line", "eV": {"r²SCAN": -0.09, "RPBE": -0.08, "PBEsol": -0.08}, "initial-state_part_in_r²SCAN_eV": 0.0, "final-state_part_in_r²SCAN_eV": -0.09}], "in_r²SCAN": {"bader_charge_without_and_with_the_hole_e": [0.14, 0.62], "correction_for_the_hole's_images_already_included_eV": 0.0}}], "agreement_of_the_functionals": {"shifts_whose_sign_they_agree_on": 3, "shifts_whose_sign_they_disagree_on": 0, "other_shifts_within_0.1_eV_of_zero_in_one_or_more": 2, "their_mean_span": "0.13 eV, or 15% of the shifts' mean size"}, "clean_face's_top_atoms'_binding_energies_in_r²SCAN_eV": ["Cu bonded to 9 Cu, 0.0 Å deep: 932.48", "Cu bonded to 12 Cu, 2.0 Å deep: 932.77"], "structure": {"about": "In Å, with z along the outward normal. The atoms with lines are numbered, and the rest of the species and the slab's nearest atoms follow.", "cell_ang": [[13.081, 0.0, 0.0], [-6.541, 11.329, 0.0], [0.0, 0.0, 21.0]], "atoms": ["C1 0.00 0.00 0.00", "C2 -0.49 -0.68 1.27", "C3 2.56 1.30 1.72", "Cu4 1.57 -0.11 -1.43", "Cu5 -0.70 -1.25 -1.48", "C -1.85 -0.16 1.71", "C 0.72 1.17 0.00", "C 1.21 1.85 1.27", "H -1.84 0.92 1.84", "H -2.16 -0.63 2.64", "H -2.61 -0.39 0.95", "H -0.54 -1.77 1.12", "H 0.25 -0.52 2.06", "H 1.28 2.93 1.12", "H 0.46 1.70 2.06", "H 2.53 0.22 1.85", "H 2.86 1.76 2.66", "H 3.33 1.52 0.98", "Cu 1.42 2.42 -1.48", "Cu -0.83 1.29 -1.43", "Cu 3.69 -1.34 -1.54", "Cu 3.68 1.21 -1.54", "Cu 1.49 -2.60 -1.55", "Cu 2.90 -0.05 -3.54", "Cu -1.45 -0.02 -3.55", "Cu 0.74 -1.29 -3.56", "Cu -1.43 -2.53 -3.54", "Cu -2.95 -0.04 -1.55", "Cu -2.90 -2.56 -1.54", "Cu -0.72 -3.81 -1.54", "Cu 0.72 1.20 -3.56", "Cu 1.46 4.98 -1.54", "Cu 3.63 3.73 -1.54", "Cu -0.76 3.77 -1.54", "Cu 2.92 -2.55 -3.57"]}, "run_times": ["the ground state of a slab in VASP, in PBEsol and then RPBE and then r²SCAN (124 atoms): 4,410 s on 16 vCPUs (AMD EPYC).", "a core hole of a slab in VASP, in PBEsol and then RPBE and then r²SCAN, 5 runs (124 atoms): 3,889 to 4,819 s each on 16 vCPUs (AMD EPYC, Intel Xeon)."]}